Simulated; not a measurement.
{"formula": "Cu2ZnGeSe2S2", "space_group": "Pmn2_1", "property": "self-trapping of a carrier as a small polaron", "of": {"carrier": "electron"}, "method": {"name": "r²SCAN supercell at one k-point, searched from several distortions in PBEsol, with the carrier's self-interaction avoided by taking its energy from an orbital of the distorted, neutral cell and its forces from a run with a twentieth of it", "program": "VASP 6.6.1, with our DFT code for the permittivities", "known_error": "In 34 cases in oxides and halides, of which only three were free holes, it agreed with measurement on whether a carrier traps itself."}, "notes": ["A starting distortion around a single atom was calculated for Ge and Cu, and for no other element.", "Only a few of the crystal's bonds and sites were distorted, so a trap elsewhere isn't ruled out.", "The remaining notes are on the crystal's structure and ground state.", "r²SCAN puts Cu's and Ag's filled d levels too high, so such a compound's gap is typically 0.6 to 1.1 eV too narrow, and can close."], "caution": "The crystal's structure or ground state is in some doubt; see the notes after the results.", "values": {"trapping_energy_eV": 0.0}, "structure": {"cell": {"a": 7.672, "b": 6.646, "c": 6.309}, "sites": [["Cu", "4b", 0.249, 0.1895, 0], ["Zn", "2a", 0, 0.3541, 0.485], ["Ge", "2a", 0, 0.6616, 0.9889], ["Se", "4b", 0.2479, 0.8385, 0.1195], ["S", "2a", 0, 0.3431, 0.1126], ["S", "2a", 0, 0.6768, 0.6288]], "relaxed_in": "r²SCAN", "starting_structure": "a calculated one from the Materials Project"}, "ground_state": {"method": "r²SCAN", "program": "our DFT code", "energy_above_hull_meV_per_atom": 7, "magnetic_order": "none"}, "notes_on_the_results": {"notes": ["The supercell has 64 atoms, and its images lie 12.0 Å apart. In that cell, at one mean-value k-point, away from Γ, VASP relaxed two starting distortions with PBEsol, in which none bound the electron, and then the likeliest of them with r²SCAN. In r²SCAN, at that k-point, the undistorted cell's lowest empty orbital is 29% on Se, 29% on Ge, 19% on S, 16% on Cu and 7% on Zn, counting only what lies within spheres about the atoms, which would miss much of it if it is s-like.", "No self-trapped electron was found. From the likeliest starting structure it spread too far to count as localised in both functionals, even when the forces that it exerts on the atoms were artificially increased. So the trapping energy is given as 0. A large polaron, wider than the cell, isn't ruled out.", "The remaining notes are on the crystal's structure and ground state.", "Learned potentials relaxed some other structures of this formula and put them higher, and DFT didn't calculate them, so one may still be lower."]}, "run_times": {"this_property": ["Our DFT code, r²SCAN single point (16 atoms, 36 k-points): 24 s on 4 vCPUs (Intel Xeon Platinum 8488C).", "Our DFT code, r²SCAN DFPT Γ-point phonons, permittivity and Born charges with their ground state (16 atoms, 120 k-points, further k-points of its own for the field's response): 3.0 min on 16 vCPUs (AMD EPYC).", "pydefect, finite-size charge corrections: 2 s on 4 vCPUs (AMD EPYC)."]}}